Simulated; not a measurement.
{"formula": "Pt3CuZn6", "space_group": "P2_1/m", "property": "relaxed structure and formation energy", "method": {"name": "r²SCAN", "program": "our DFT code", "known_error": "On alloys and other crystals with few anions or none in our tests, it missed measured formation enthalpies by 0.05 eV per atom and volumes by 1.5% on average. Its competing phases and elements may have used any of our builds. Put on one zero, their energies agreed within 0.13 meV per atom in nine of ten, but about one magnetic run in fifty ended in another state."}, "notes": ["A learned potential took the relaxation's first steps, and DFT finished it. No distortion of lower symmetry was looked for, except any that an order of spins or orbitals brings, so the crystal may be unstable against one.", "The values with spin–orbit coupling rest on a further run, with no atom moved. All the others leave it out. In our tests on six compounds, our DFT code and VASP differed by 0.01 eV per atom on average in the coupling's effect on the formation energy.", "The hull is built from a list of measured and predicted phases of these elements, in the same method. Most of those were relaxed by a learned potential and then loosely by DFT, which in a few left the potential's cell as it was.", "In our tests the cohesive energies of 22 transition metals missed by 0.4 eV per atom on average, and a compound carries its elements' errors in proportion.", "The states at the Fermi level are averaged over about 0.1 eV.", "A label such as Pt1 counts that element's sites, in the structure's order.", "The formation energy is relative to fcc Pt, fcc Cu and hcp Zn.", "Our list of phases has no other structure of this formula, so none was compared."], "values": {"formation_energy_eV_per_atom": -0.416, "energy_above_hull_meV_per_atom": 52, "cohesive_energy_eV_per_atom": 3.39, "band_gap_eV": 0.0, "states_at_fermi_level_per_eV_per_atom": 0.27, "unenhanced_sommerfeld_coefficient_mJ_per_K2_per_mol_of_atoms": 0.65, "density_g_per_cm3": 12.49, "volume_Å3_per_atom": 13.84, "magnetic_order": "none", "formation_energy_with_spin_orbit_eV_per_atom": -0.395, "band_gap_with_spin_orbit_eV": 0.0, "states_at_fermi_level_with_spin_orbit_per_eV_per_atom": 0.28, "dimensions_of_bonding": 3, "is_polar": false, "nearest_neighbours_Å": {"Cu–Zn": 2.55, "Pt–Zn": 2.57}, "neighbours": {"Pt1": "8 Zn at 2.57 to 2.76 Å, 1 Cu at 2.68 Å and 3 Pt (1 at 2.85 and 2 at 2.86 Å) [anticuboctahedron]", "Pt2": "11 Zn at 2.64 to 2.76 Å and 1 Pt at 2.85 Å [anticuboctahedron]", "Pt3": "9 Zn at 2.61 to 2.75 Å, 1 Cu at 2.72 Å and 2 Pt at 2.86 Å [anticuboctahedron]", "Cu": "8 Zn at 2.55 to 2.74 Å, 2 Pt at 2.68 and 2.72 Å and 2 Cu at 2.72 Å [anticuboctahedron]", "Zn1 and Zn2": "3 Cu at 2.55 to 2.65 Å, 5 Zn at 2.63 to 2.81 Å and 4 Pt at 2.63 to 2.75 Å [anticuboctahedron]", "Zn3": "5 Pt at 2.61 to 2.76 Å, 6 Zn at 2.68 to 2.81 Å and 1 Cu at 2.74 Å [anticuboctahedron]", "Zn4": "4 Pt (1 at 2.64, 1 at 2.67 and 2 at 2.70 Å) and 8 Zn at 2.68 to 2.81 Å [anticuboctahedron]", "Zn5": "4 Pt (1 at 2.57 and 3 at 2.67 Å), 1 Cu at 2.63 Å and 7 Zn at 2.69 to 2.80 Å [anticuboctahedron]", "Zn6": "7 Pt at 2.65 to 2.76 Å and 5 Zn at 2.68 to 2.80 Å [anticuboctahedron]"}, "lowest_mixture_of_other_formulas": [{"formula": "PtZn2", "space_group": "Cmcm", "share_of_atoms": 0.6, "formation_energy_eV_per_atom": -0.512, "structure_is_from": "Alexandria"}, {"formula": "PtCuZn2", "space_group": "I4/mmm", "share_of_atoms": 0.4, "formation_energy_eV_per_atom": -0.401, "structure_is_from": "Alexandria"}], "energy_above_that_mixture_meV_per_atom": 52}, "structure": {"cell": {"a": 7.167, "b": 4.406, "c": 9.319, "beta": 109.81}, "sites": [["Pt", "2e", 0.0796, 0.25, 0.2261], ["Pt", "2e", 0.3039, 0.25, 0.0254], ["Pt", "2e", 0.6782, 0.25, 0.6223], ["Cu", "2e", 0.8958, 0.25, 0.4329], ["Zn", "2e", 0.0852, 0.25, 0.7194], ["Zn", "2e", 0.2797, 0.25, 0.5256], ["Zn", "2e", 0.489, 0.25, 0.3284], ["Zn", "2e", 0.5016, 0.25, 0.8329], ["Zn", "2e", 0.6992, 0.25, 0.1379], ["Zn", "2e", 0.899, 0.25, 0.9262]], "relaxed_in": "r²SCAN", "before_relaxation": {"source": "a calculated one from the Alexandria database", "space_group": "P2_1/m", "cell": {"a": 7.276, "b": 4.447, "c": 9.45, "beta": 109.51}, "sites": [["Pt", "2e", 0.0819, 0.25, 0.2266], ["Pt", "2e", 0.3033, 0.25, 0.025], ["Pt", "2e", 0.6766, 0.25, 0.6223], ["Cu", "2e", 0.8969, 0.25, 0.433], ["Zn", "2e", 0.0832, 0.25, 0.719], ["Zn", "2e", 0.2795, 0.25, 0.5254], ["Zn", "2e", 0.4898, 0.25, 0.3282], ["Zn", "2e", 0.5031, 0.25, 0.8338], ["Zn", "2e", 0.7009, 0.25, 0.1379], ["Zn", "2e", 0.8995, 0.25, 0.9272]]}}, "notes_on_the_results": {"notes": ["No lower state came from starting with parallel spins."]}, "run_times": {"relaxation_and_ground_state": ["The learned potential PET-MAD, first guess at the structure, which DFT may not use (20 atoms): 13 s on 4 vCPUs (Intel Xeon).", "Our DFT code, r²SCAN single point (20 atoms, 36 k-points, spin-polarised): 43 s on 4 vCPUs (Intel Xeon).", "Our DFT code, r²SCAN single point, 4 runs (20 atoms): from 13 s (120 k-points, light settings) to 55 s (320 k-points) on 16 vCPUs (Intel Xeon), summing to 1.9 min.", "Our DFT code, r²SCAN relaxation, 2 runs (20 atoms): 24 s (140 k-points, 5 steps) and 64 s (320 k-points, 4 steps) on 16 vCPUs (Intel Xeon).", "Our DFT code, r²SCAN single point with band energies (20 atoms, 168 k-points, bands at 234 k-points): 65 s on 16 vCPUs (Intel Xeon).", "Our DFT code, r²SCAN single point with density of states (20 atoms, 72 k-points, 576-point k-mesh for the density of states): 17 s on 16 vCPUs (Intel Xeon).", "Our DFT code, r²SCAN+SOC single point with density of states (20 atoms, 72 k-points, 576-point k-mesh for the density of states): 1.9 min on 16 vCPUs (Intel Xeon).", "Together these used 1.8 vCPU-hours."]}}